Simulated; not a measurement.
{"property": "capture of carriers at a defect's level", "host": "4H-SiC", "formula": "SiC", "space_group": "P6_3mc", "defect": "an interstitial C next to an interstitial O", "symbol": "C_i–O_i", "level": "(+1/0)", "series": ["Capture at the levels of C_i–O_i in 4H-SiC", "Capture at the (+1/0) level of C_i in 4H-SiC, alone and with a neighbouring defect", "Capture at the (+1/0) level of O_i in 4H-SiC, alone and with a neighbouring defect"], "method": "Every value is calculated by DFT, and not measured, in our plane-wave PAW DFT code. Each is under its method's name: the screened hybrid HSE06; DD-r²SCAN, which is r²SCAN with a share of 1/ε∞ = 0.151 of unscreened exact exchange; the middle-range hybrid HISS; or plain r²SCAN, whose gap is too narrow. The cell has 160 sites, on r²SCAN's lattice, with a shifted 2×2×2 k-mesh and smooth cutoffs centred on 510 eV (HSE06 and HISS) and 540 eV (DD-r²SCAN and r²SCAN). Each charge's start came from a search of many sites, shapes and spins in r²SCAN and HSE06, on an earlier build. HSE06 relaxed those starts. To find two states that a downhill path joins, one charge's structure is then given the other charge and relaxed. Each method relaxed both states at those spins, and followed each along the line through the minima, with closed shells kept unpolarised. Lower electronic states were searched for at both minima's structures, and not at the other points. The points take a looser SCF tolerance than the default, which moved a test's energy by under 0.2 meV. Where the carrier leaves its orbital on the defect, the difference of the two curves is extended as a straight line. Levels have Kumagai and Oba's correction (Phys. Rev. B 89, 195205), and count from that method's own band edges. The ions beyond the cell are added, as a second vibration that a point charge displaces, to the relaxation energies, Huang–Rhys factors, light, barriers and cross-sections. Cross-sections follow Alkauskas, Yan and Van de Walle (Phys. Rev. B 90, 075202), on each method's anharmonic curves. All take HSE06's electron–phonon coupling with the bands within 26 meV of the edge, uncorrected for the cell's charge, and a point charge's Sommerfeld factor at HSE06's harmonic mean mass. That analysis is by our own code. There is no spin–orbit coupling, dispersion term, vibrational entropy or narrowing of the gap by vibrations.", "lab_check": {"result": "This kind missed most of the marks that were set before it was compared with measurements. Only its levels passed. The figures are HSE06's, mostly for Si, Ge and GaN, and no gate oxide or silicon nitride was checked.", "levels": "Passed in HSE06 and DD-r²SCAN, and missed in the other two. 55 of 57 were found, and missed by 0.13 eV on average (10% of the gap), and by up to 0.67. DD-r²SCAN's missed by 0.13, HISS's by 0.18 and r²SCAN's by 0.28. Differences within a host missed by 0.14 eV, which is 90% of their mean size, though those over 0.2 eV had the right sign in 93% of pairs. The only three in oxides (Ga₂O₃ and ZnO) were all about 0.4 eV too shallow (34 to 71% of their depth). HSE06's gaps of GaN and AlN are 8% too narrow, and the other hybrids' 5 to 16% too wide. Oxides' gaps may be further off.", "relaxation_energies": "Missed. 20 were too large by 0.17 eV on average (53% of the measured mean), as an offset and not a factor, and the other hybrids' were larger still. In GaN about 0.07 eV of that comes from how the measured ones are defined. Changes within a host were good to 28%, and those over 0.1 eV had the right sign in 96% of pairs. Ten phonon energies were 37% too low, largely as they leave out the ions beyond the cell.", "light": "Missed. All 16 energies were too low, by 0.45 eV on average (17%; DD-r²SCAN's missed by 12% and HISS's by 11%) and by up to 1.3 in ZnO, though changes over 0.2 eV within a host all had the right sign. Ten widths in GaN were within 11% on average, but their order was unreliable.", "cross_sections": "Missed badly. 30 of 44 got a value. The 16 that release under three times their relaxation energy were off by a median factor of 10, and by up to 10⁵. The other 14 were off by a median factor of about 6,000, and by up to 10¹⁰ or more, nearly all too low, as were all 7 at attractive centres.", "barriers": "Missed. The cross-sections' own had a value for only 11, which missed by 0.02 eV on average, or as much as their size. Of the 16 classical barriers on the curves, 8 were under 0.1 eV, and the rest were 0.12 to 2.3 eV. So a high barrier or a small cross-section here doesn't show that the real capture is slow."}, "known_error": "A random sample, of 69 levels of 25 defects, was repeated in HSE06 in a cell about twice as large, at one k-point. In gaps over 2 eV the levels moved by 0.3% of the gap on average, the relaxation energies by 1.5% of their mean and the barriers by 5% of theirs. In narrower gaps those were 1.3%, 7% and 27%, the last mostly in a few cases. Cross-sections typically moved under twofold, but at worst by over 10⁵ (in Ge). By the later, fuller set of those repeats, about one in nine distances between the minima, and one in seven Huang–Rhys factors, moved by 10% or more. Searching 26 crossings in all coordinates changed their barriers by about 20% of their mean, and lowered 5 by over 0.1 eV. In a small cell, VASP's HSE06 repeated 172 sums of the two relaxation energies to 0.3% of their mean in the wider gaps, and to 0.5% in the narrower. In one more it ended in another electronic state, and was 55% higher. A barrier that rests on an extended curve is rough. Searching 61 defects again, with three times the random moves, found a lower state at 7 of their 183 stable charges (4%).", "definitions": "Q is the mass-weighted distance along the straight line from the higher charge's minimum (x = 0) to the lower's (x = 1). A charge's relaxation energy is its energy at the other's structure above its own minimum. Its phonon energy is from the cell's curvature along Q about that minimum, and its Huang–Rhys factor counts the phonons in its relaxation. A barrier on the curves is the least classical energy at which the two states meet, with the carrier at its band's edge. Tunnelling or a crossing off the line can make a real activation energy far lower, and a repulsive centre's field adds to it. Marcus's is (released − λ)²/4λ, for the mean relaxation energy λ, where the two are within twofold. A capture is inverted if it releases more than the final charge's relaxation energy. Light's energies are vertical ones, between the level and that band's edge. They're given where they lie in the gap and both charges keep the carrier on the defect, and don't show that it glows. A width is at half height, for a Gaussian. It takes one vibration along the line for all those in the cell, and so is narrower than they would give wherever soft and stiff ones both take part. A cross-section is for direct capture by many phonons alone, into one final structure, and is the coefficient over √(3kT/m), with the density-of-states mass. It leaves out capture through excited or hydrogen-like states, other vibrations, Auger capture and light, so a real one can be far larger. The carrier is taken to be in its band, though many oxides trap holes by themselves. A host's atom between the sites, with an empty site beside it, has sometimes just swung aside by about 1 Å, with its bonds whole. A small v is a vacancy.", "notes_with_values_in_HSE06_unless_they_name_another_method": ["Some of these results are doubtful; see the notes after them."], "band_gap_eV": {"HSE06": 3.14, "DD-r²SCAN": 3.5, "HISS": 3.68, "r²SCAN": 2.61}, "level_above_valence_band_eV": {"HSE06": 2.0, "DD-r²SCAN": 2.19, "HISS": 2.38, "r²SCAN": 1.64}, "distance_between_the_minima_u½Å": {"HSE06": 2.05, "DD-r²SCAN": 2.1, "HISS": 2.07, "r²SCAN": 2.09}, "longest_move_of_an_atom_Å": {"HSE06": 0.41, "DD-r²SCAN": 0.41, "HISS": 0.41, "r²SCAN": 0.41}, "part_of_each_relaxation_energy_from_ions_beyond_the_cell_eV": 0.09, "states": [{"charge": 1, "net_spin_μB": 1, "structure_in_HSE06": "One C lies between the sites, with 2 C at 1.43 to 1.48 Å and 1 Si at 1.72 Å. One O lies 0.85 Å from a 4-fold site of C, with 1 C at 1.45 Å and 2 Si at 1.66 to 1.74 Å. Those two atoms are 2.18 Å apart. Of the host's other atoms, these have drawn apart: Si–C from 1.90 to 2.90 Å and Si–C from 1.89 to 2.79 Å.", "relaxation_energy_eV": {"HSE06": 0.87, "DD-r²SCAN": 0.93, "HISS": 1.0, "r²SCAN": 0.85}, "phonon_energy_meV": {"HSE06": 39, "DD-r²SCAN": 40, "HISS": 42, "r²SCAN": 39}, "Huang_Rhys_factor": {"HSE06": 21.0, "DD-r²SCAN": 22.0, "HISS": 23.0, "r²SCAN": 20.0}}, {"charge": 0, "net_spin_μB": 0, "structure_in_HSE06": "One C lies between the sites, with 2 C at 1.52 to 1.53 Å and 2 Si at 1.72 to 2.01 Å. One O lies 0.84 Å from a 4-fold site of C, with 1 C at 1.46 Å and 2 Si at 1.66 to 1.74 Å. Those two atoms are 2.23 Å apart. Of the host's other atoms, these have drawn apart: Si–C from 1.90 to 2.89 Å and Si–C from 1.89 to 2.69 Å.", "relaxation_energy_eV": {"HSE06": 0.61, "DD-r²SCAN": 0.65, "HISS": 0.67, "r²SCAN": 0.59}, "phonon_energy_meV": {"HSE06": 52, "DD-r²SCAN": 53, "HISS": 54, "r²SCAN": 52}, "Huang_Rhys_factor": {"HSE06": 11.0, "DD-r²SCAN": 11.0, "HISS": 11.0, "r²SCAN": 10.0}}], "electron_capture": {"reaction": "C_i–O_i(+1) + e⁻ → C_i–O_i(0)", "centre": "attractive", "energy_released_eV": {"HSE06": 1.14, "DD-r²SCAN": 1.31, "HISS": 1.3, "r²SCAN": 0.97}, "barrier_on_the_curves_eV": {"HSE06": "not found, as the level stops moving", "DD-r²SCAN": "not found, as the level stops moving", "HISS": "not found, as the level stops moving", "r²SCAN": "not found, as the level stops moving"}, "Marcus's_barrier_eV": {"HSE06": 0.05, "DD-r²SCAN": 0.09, "HISS": 0.07, "r²SCAN": 0.02}, "emitted_light_eV": {"HSE06": 0.53, "DD-r²SCAN": 0.66, "HISS": 0.63, "r²SCAN": 0.38}, "its_width_at_0_K_eV": {"HSE06": 0.27, "DD-r²SCAN": 0.28, "HISS": 0.28, "r²SCAN": 0.27}, "absorbed_light_that_frees_the_carrier_eV": {"HSE06": 2.01, "DD-r²SCAN": 2.24, "HISS": 2.3, "r²SCAN": 1.82}, "no_cross_section": "The curves give none."}, "hole_capture": {"reaction": "C_i–O_i(0) + h⁺ → C_i–O_i(+1)", "centre": "neutral", "energy_released_eV": {"HSE06": 2.0, "DD-r²SCAN": 2.19, "HISS": 2.38, "r²SCAN": 1.64}, "barrier_rests_on_an_extended_curve_in": "HSE06, DD-r²SCAN, HISS and r²SCAN", "barrier_on_the_curves_eV": {"DD-r²SCAN": "0.8 to 1.2, by where the extension begins"}, "Marcus's_barrier_eV": {"HSE06": 0.54, "DD-r²SCAN": 0.63, "HISS": 0.72, "r²SCAN": 0.3}, "emitted_light_eV": {"HSE06": 1.13, "DD-r²SCAN": 1.26, "HISS": 1.38, "r²SCAN": 0.79}, "its_width_at_0_K_eV": {"HSE06": 0.48, "DD-r²SCAN": 0.49, "HISS": 0.52, "r²SCAN": 0.46}, "absorbed_light_that_frees_the_carrier_eV": {"HSE06": 2.61, "DD-r²SCAN": 2.84, "HISS": 3.05, "r²SCAN": 2.23}, "direct_multiphonon_cross_section_at_300_K_cm²": {"HSE06": 1.5e-18, "HISS": 1.2e-19, "r²SCAN": 8.5e-17}, "its_range_among_the_hybrids_in_decades": 1.1, "in_HSE06": {"coupling_eV_per_u½Å": 0.035, "coupling_taken_at": "C_i–O_i(+1)", "Sommerfeld_factor_at_300_K": 1.0, "coefficient_at_300_K_cm³_per_s": 1.4e-11, "cross_section_cm²": {"150 K": 1.1e-18, "450 K": 3.1e-18}, "its_activation_energy_near_300_K_eV": 0.03}}, "agreement_between_methods": {"the_level_lies": {"in the gap's upper half": "HSE06, DD-r²SCAN, HISS and r²SCAN"}, "the_electron's_capture_is": {"inverted": "HSE06, DD-r²SCAN, HISS and r²SCAN"}, "the_hole's_capture_is": {"inverted": "HSE06, DD-r²SCAN, HISS and r²SCAN"}, "range_of_λ_among_the_hybrids_as_percent_of_its_mean": 12}, "atoms_in_HSE06": {"orbital_that_takes_the_carrier": "By Löwdin's projections at x = 0.5 and one k-point, which can make like atoms differ, it has 46% on C1 (mostly p) and 8% on C2 (mostly p), and 4% on the half of the atoms that is furthest from the defect.", "bonds_and_near_distances_that_change_most_Å_from_+1_to_0": ["Si4–C1 2.457 → 2.013", "Si4–C5 1.857 → 1.949", "C2–C1 1.433 → 1.519", "Si5–C2 1.920 → 1.869", "C3–C1 1.480 → 1.528", "C2–Si3 1.855 → 1.807"], "columns": "atom | place at x = 0, in Å from the defect's middle | move to x = 1, in Å | moments at x = 0 and 1, in μB | Bader charges likewise", "nearest_atoms": ["O1 | 0.00 0.29 -1.05 | -0.01 -0.01 0.01 | 0.01 0.00 | -1.54 -1.54", "C1 | 0.00 -0.29 1.05 | -0.40 0.07 0.05 | 0.38 0.00 | -0.92 -1.30", "C2 | 0.00 -0.78 2.40 | 0.08 -0.05 0.01 | 0.08 0.00 | -2.01 -2.16", "C3 | 0.00 0.95 0.25 | 0.01 0.03 0.00 | 0.06 0.00 | -0.86 -0.97", "Si1 | 0.00 0.76 -2.65 | -0.01 0.00 0.01 | 0.00 0.00 | 2.97 2.97", "Si2 | 0.00 -1.30 -0.35 | -0.09 0.04 0.10 | 0.05 0.00 | 3.00 2.99", "C4 | 0.00 -1.05 -3.06 | -0.01 0.00 -0.01 | 0.00 0.00 | -2.84 -2.85", "Si3 | 1.60 0.01 2.88 | 0.01 -0.02 -0.01 | 0.04 0.00 | 2.88 2.89", "Si4 | -1.60 0.02 2.89 | 0.06 -0.02 -0.15 | 0.04 0.00 | 2.88 2.90", "Si5 | 0.00 -2.67 2.76 | 0.02 0.00 0.00 | 0.02 0.00 | 2.82 2.84", "C5 | -1.57 -0.03 4.74 | 0.00 0.01 -0.06 | 0.01 0.00 | -2.87 -2.86"]}, "curves_in_HSE06": {"columns": "x | Q in u½Å | the cell's energy in eV above its own minimum, of C_i–O_i(+1) | of C_i–O_i(0). Brackets mark a point that the curve leaves out, as one charge's electrons are changing their state there or before it, and a dash one that wasn't obtained.", "points": ["-1.37 | -2.82 | 2.605 | (2.644)", "-1.06 | -2.19 | 1.425 | 1.681", "-0.77 | -1.58 | 0.654 | 1.093", "-0.45 | -0.93 | 0.194 | 0.758", "0.00 | 0.00 | 0.000 | 0.521", "0.25 | 0.51 | 0.043 | 0.388", "0.50 | 1.03 | 0.172 | 0.225", "0.75 | 1.54 | 0.409 | 0.071", "1.00 | 2.05 | 0.781 | 0.000", "1.37 | 2.82 | (1.615) | 0.245", "1.56 | 3.21 | (2.197) | 0.630", "1.80 | 3.70 | – | 1.434", "2.03 | 4.17 | – | 2.637"]}, "host_crystal": {"primitive_cell_Å": ["3.0779 0.0000 0.0000", "-1.5390 2.6655 0.0000", "0.0000 0.0000 10.0772"], "supercell_matrix": [[0, 4, 0], [2, -1, -1], [-5, -2, 0]], "nearest_image_Å": 12.3, "means_over_directions_in_r²SCAN": {"optical_permittivity": 6.64, "static_permittivity": 10.0, "mean_longitudinal_optical_phonon_meV": 121}, "masses_of_one_band_and_valley_in_HSE06": {"electron": {"density_of_states": 0.35, "harmonic_mean": 0.34}, "hole": {"density_of_states": 1.6, "harmonic_mean": 0.68}}}, "notes_on_the_results": {"notes_with_values_in_HSE06_unless_they_name_another_method": ["In HSE06, DD-r²SCAN, HISS and r²SCAN the level stops moving along the line before it reaches the conduction band. An excited state, which an extended curve may follow, or other motions could still take it there, so this doesn't show that electrons are captured slowly.", "In DD-r²SCAN the range of the hole's barrier includes an extension from a point at which two orbitals seem to mix, which tends to be too high."]}, "run_times": ["HSE06 relaxation and search for lower electronic states in our DFT code, 3 runs (162 atoms): 25 to 28 s each on one H100.", "HSE06 in our DFT code: both charges' relaxations, the points of both curves, and the searches for lower electronic states (162 atoms): 191 s on one H100.", "HSE06 relaxation of the perfect supercell, and band edges in the primitive cell, in our DFT code (160 atoms): 17 s on one H200.", "HSE06 electron–phonon couplings with the band edges in our DFT code (162 atoms): 152 s on one H100.", "DD-r²SCAN in our DFT code: both charges' relaxations, the points of both curves, and the searches for lower electronic states (162 atoms): 262 s on one H100.", "DD-r²SCAN relaxation of the perfect supercell, and band edges in the primitive cell, in our DFT code (160 atoms): 22 s on one H200.", "HISS in our DFT code: both charges' relaxations, the points of both curves, and the searches for lower electronic states (162 atoms): 246 s on one H100.", "HISS relaxation of the perfect supercell, and band edges in the primitive cell, in our DFT code (160 atoms): 24 s on one H200.", "r²SCAN in our DFT code: both charges' relaxations, the points of both curves, and the searches for lower electronic states (162 atoms): 1,171 s on 32 vCPUs (Intel Xeon 6975P-C).", "r²SCAN relaxation of the perfect supercell, and band edges in the primitive cell, in our DFT code (160 atoms): 27 s on 32 vCPUs (AMD EPYC)."]}